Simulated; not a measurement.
{"formula": "BaAgRhF6", "space_group": "P312", "property": "infrared spectrum", "method": {"name": "r²SCAN, from the harmonic vibrations at Γ and the Born charges", "program": "dft", "known_error": "In our tests of r²SCAN on 200 measured infrared and Raman lines of 41 crystals, half of the frequencies were within 1.6% and nine in ten within 7%, soft ones worst, but no intensity was compared with a measurement."}, "notes": ["By symmetry, the optical modes are 3A1, seen in Raman spectra alone; 5A2, seen in infrared spectra alone; and 8E, seen in both Raman and infrared spectra.", "Only a few kinds of bond are examined in naming a mode's motion, so it may also stretch others.", "The lines are at their harmonic, transverse frequencies, and a negative one is imaginary. Stability away from Γ wasn't calculated. Intensities are areas, averaged over directions and for a mole of the formula as it's written. A relative one has the largest as 100, and is null where symmetry forbids the line. Brackets give the direction of the field that is absorbed. Only the main shares of the kinetic energy are given.", "The remaining notes are on the crystal's structure and ground state.", "r²SCAN puts Cu's and Ag's filled d levels too high, so such a compound's gap is typically 1 to 2 eV too narrow, and can close."], "caution": "Some of these results are doubtful; see the notes after them.", "structure": {"cell": {"a": 5.883, "c": 5.257}, "sites": [["Ag", "1a", 0, 0, 0], ["Ba", "1d", "1/3", "2/3", 0.5], ["Rh", "1e", "2/3", "1/3", 0], ["F", "6l", 0.389, 0.0548, 0.7859]], "relaxed_in": "r²SCAN", "starting_structure": "a calculated one from the Alexandria database"}, "values": {"infrared_active_lines": 13, "strongest_line_cm-1": null, "as_calculated_for_the_unstable_structure": {"strongest_line_cm-1": 487, "its_intensity_km_per_mol": 924, "total_intensity_km_per_mol": 1907, "highest_polar_longitudinal_frequency_cm-1": 549, "lines": [{"frequency_cm-1": -44, "symmetry": "A2 (∥ c)", "relative_intensity": 2, "raman_active": false, "kinetic_energy": "F 53%, Ag 25%"}, {"frequency_cm-1": 71, "symmetry": "E (⊥ c)", "relative_intensity": 4, "raman_active": true, "kinetic_energy": "F 82%", "motion": "turns RhF₆ groups"}, {"frequency_cm-1": 81, "symmetry": "A2 (∥ c)", "relative_intensity": 1, "raman_active": false, "kinetic_energy": "Ag 48%, Ba 43%"}, {"frequency_cm-1": 97, "symmetry": "E (⊥ c)", "relative_intensity": 2, "raman_active": true, "kinetic_energy": "Ba 53%, Ag 41%"}, {"frequency_cm-1": 152, "symmetry": "E (⊥ c)", "relative_intensity": 23, "raman_active": true, "kinetic_energy": "F 52%, Rh 18%, Ag 17%"}, {"frequency_cm-1": 180, "symmetry": "A2 (∥ c)", "relative_intensity": 12, "raman_active": false, "kinetic_energy": "F 61%, Ba 20%, Rh 18%"}, {"frequency_cm-1": 201, "symmetry": "E (⊥ c)", "relative_intensity": 1, "raman_active": true, "kinetic_energy": "F 84%", "motion": "bends RhF₆ groups"}, {"frequency_cm-1": 203, "symmetry": "A1", "relative_intensity": null, "raman_active": true, "kinetic_energy": "F 100%", "motion": "bends RhF₆ groups"}, {"frequency_cm-1": 230, "symmetry": "E (⊥ c)", "relative_intensity": 0, "raman_active": true, "kinetic_energy": "F 98%", "motion": "bends RhF₆ groups"}, {"frequency_cm-1": 253, "symmetry": "A2 (∥ c)", "relative_intensity": 2, "raman_active": false, "kinetic_energy": "F 86%", "motion": "bends RhF₆ groups"}, {"frequency_cm-1": 282, "symmetry": "E (⊥ c)", "relative_intensity": 8, "raman_active": true, "kinetic_energy": "F 88%", "motion": "bends RhF₆ groups"}, {"frequency_cm-1": 304, "symmetry": "A1", "relative_intensity": null, "raman_active": true, "kinetic_energy": "F 100%", "motion": "bends RhF₆ groups"}, {"frequency_cm-1": 481, "symmetry": "E (⊥ c)", "relative_intensity": 6, "raman_active": true, "kinetic_energy": "F 99%", "motion": "stretches Rh–F antisymmetrically"}, {"frequency_cm-1": 487, "symmetry": "A2 (∥ c)", "relative_intensity": 45, "raman_active": false, "kinetic_energy": "F 66%, Rh 34%", "motion": "stretches Rh–F antisymmetrically"}, {"frequency_cm-1": 487, "symmetry": "E (⊥ c)", "relative_intensity": 100, "raman_active": true, "kinetic_energy": "F 66%, Rh 34%", "motion": "stretches Rh–F antisymmetrically"}, {"frequency_cm-1": 527, "symmetry": "A1", "relative_intensity": null, "raman_active": true, "kinetic_energy": "F 100%", "motion": "stretches Rh–F symmetrically"}]}}, "ground_state": {"method": "r²SCAN", "program": "dft", "energy_above_hull_meV_per_atom": 59, "magnetic_order": "none"}, "notes_on_the_results": {"notes": ["No line or strength counts as a value, since the structure is unstable.", "The Born charges, as means over directions and each element's atoms, are 1.31 for Ag, 2.81 for Ba, 2.58 for Rh and −1.12 for F. A line's dipole needn't follow from the mean Born charges, since their principal values run from 0.79 to 1.57 for Ag and from −1.94 to −0.47 for F.", "An imaginary frequency means that in r²SCAN the crystal would distort along that vibration. Moving the atoms along the vibration at 44i cm⁻¹ would lower the space group to P3."]}, "run_times": {"this_property": ["r²SCAN DFPT Γ-point phonons, permittivity and Born charges with their ground state (9 atoms, 5×5×5 k-mesh, further k-points of its own for the field's response): 26 s on 16 vCPUs (AMD EPYC)."]}}